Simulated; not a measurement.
{"series": "Ions by the loss of dmae from MMe(dmae), in the gas", "what_changes": "the central atom, M", "about": "These values are gathered from the members' own records, and the series may have further members that aren't given here. A pair of members is compared in the methods that have both. The methods disagree on it if two put it in opposite orders, each by more than any stated margin, and it's otherwise too close to tell if one is within that margin. Signs are counted likewise. A percentage is null where the mean size is within the margin. Agreement between methods doesn't show that they're right.", "quantities": [{"quantity": "the threshold at 0 K of dissociative attachment, with the electron on what is lost, in eV", "methods_and_checks": ["A threshold is the least energy that an electron has to bring for the parts at rest, with no barrier or resonance calculated, and a negative one means that the step gives out energy. Single points in PySCF, in a triple-zeta basis with diffuse functions (quadruple zeta for CCSD(T)), on ωB97X-D3(BJ) structures, with a shared spin–orbit shift and, unless the value is vertical, zero-point energy. A member may never have been made. Each ion has the lowest form that any start reached. Other isomers weren't searched for, and may lie lower. Thresholds of attachment aren't checked against measurements."], "members": [{"member": "e⁻ + ZnMe(dmae) → ZnMe + dmae⁻", "ωB97M-V": 2.46, "PBE0-D3(BJ)": 2.36, "r²SCAN-D4": 2.35, "B2GP-PLYP-D3(BJ)": 2.51}, {"member": "e⁻ + AlMe(dmae) → AlMe + dmae⁻", "ωB97M-V": 2.14, "PBE0-D3(BJ)": 2.39, "r²SCAN-D4": 2.51, "B2GP-PLYP-D3(BJ)": 2.38, "CCSD(T)": 2.32}, {"member": "e⁻ + GaMe(dmae) → GaMe + dmae⁻", "ωB97M-V": 1.02, "PBE0-D3(BJ)": 1.13, "r²SCAN-D4": 1.24, "B2GP-PLYP-D3(BJ)": 1.21}, {"member": "e⁻ + InMe(dmae) → InMe + dmae⁻", "ωB97M-V": 0.65, "PBE0-D3(BJ)": 0.66, "r²SCAN-D4": 0.75, "B2GP-PLYP-D3(BJ)": 0.68}], "agreement": {"margin": 0.05, "all methods": {"on_each_member's_sign": {"agree": 4, "disagree": 0}, "on_each_pair's_order": {"agree": 5, "disagree": 1}}, "PBE0-D3(BJ) against ωB97M-V": {"on_each_member's_sign": {"agree": 4, "disagree": 0}, "on_each_pair's_order": {"agree": 5, "disagree": 0, "too_close_to_tell": 1}, "mean_difference": 0.0675, "mean_absolute_difference_as_percent_of_the_mean_size": 7.5, "mean_absolute_difference_in_changes_between_members_as_percent_of_their_mean_size": 17.6}, "r²SCAN-D4 against ωB97M-V": {"on_each_member's_sign": {"agree": 4, "disagree": 0}, "on_each_pair's_order": {"agree": 5, "disagree": 1}, "mean_difference": 0.145, "mean_absolute_difference_as_percent_of_the_mean_size": 12.8, "mean_absolute_difference_in_changes_between_members_as_percent_of_their_mean_size": 23.8}, "B2GP-PLYP-D3(BJ) against ωB97M-V": {"on_each_member's_sign": {"agree": 4, "disagree": 0}, "on_each_pair's_order": {"agree": 6, "disagree": 0}, "mean_difference": 0.127, "mean_absolute_difference_as_percent_of_the_mean_size": 8.1, "mean_absolute_difference_in_changes_between_members_as_percent_of_their_mean_size": 11.8}}}, {"quantity": "the threshold at 0 K of dissociative ionisation, in eV", "methods_and_checks": ["A threshold is the least energy that an electron has to bring for the parts at rest, with no barrier or resonance calculated, and a negative one means that the step gives out energy. Single points in PySCF, in a triple-zeta basis with diffuse functions (quadruple zeta for CCSD(T)), on ωB97X-D3(BJ) structures, with a shared spin–orbit shift and, unless the value is vertical, zero-point energy. A member may never have been made. Each ion has the lowest form that any start reached. Other isomers weren't searched for, and may lie lower. The check that follows covers only the members that are marked as within it. On 16 measured thresholds of dissociative ionisation (of halomethanes, three hydrides and three carbonyls), ωB97M-V is off by a mean of 0.25 eV (2.1%), which passes the limit of 3% that was set beforehand, as do its trends."], "members": [{"member": "e⁻ + ZnMe(dmae) → ZnMe⁺ + dmae + 2 e⁻", "ωB97M-V": 11.45, "PBE0-D3(BJ)": 11.23, "r²SCAN-D4": 11.29, "B2GP-PLYP-D3(BJ)": 11.56}, {"member": "e⁻ + AlMe(dmae) → AlMe⁺ + dmae + 2 e⁻", "note": "ωB97M-V is 0.40 eV from CCSD(T) for this value, so the main value is unsure.", "ωB97M-V": 11.61, "PBE0-D3(BJ)": 11.6, "r²SCAN-D4": 11.57, "B2GP-PLYP-D3(BJ)": 11.87, "CCSD(T)": 12.01}, {"member": "e⁻ + GaMe(dmae) → GaMe⁺ + dmae + 2 e⁻", "ωB97M-V": 10.57, "PBE0-D3(BJ)": 10.42, "r²SCAN-D4": 10.46, "B2GP-PLYP-D3(BJ)": 10.79}, {"member": "e⁻ + InMe(dmae) → InMe⁺ + dmae + 2 e⁻", "ωB97M-V": 9.79, "PBE0-D3(BJ)": 9.51, "r²SCAN-D4": 9.51, "B2GP-PLYP-D3(BJ)": 9.83}], "agreement": {"margin": 0.05, "all methods": {"on_each_member's_sign": {"agree": 4, "disagree": 0}, "on_each_pair's_order": {"agree": 6, "disagree": 0}}, "PBE0-D3(BJ) against ωB97M-V": {"on_each_member's_sign": {"agree": 4, "disagree": 0}, "on_each_pair's_order": {"agree": 6, "disagree": 0}, "mean_difference": -0.165, "mean_absolute_difference_as_percent_of_the_mean_size": 1.5, "mean_absolute_difference_in_changes_between_members_as_percent_of_their_mean_size": 13.9}, "r²SCAN-D4 against ωB97M-V": {"on_each_member's_sign": {"agree": 4, "disagree": 0}, "on_each_pair's_order": {"agree": 6, "disagree": 0}, "mean_difference": -0.147, "mean_absolute_difference_as_percent_of_the_mean_size": 1.4, "mean_absolute_difference_in_changes_between_members_as_percent_of_their_mean_size": 12.1}, "B2GP-PLYP-D3(BJ) against ωB97M-V": {"on_each_member's_sign": {"agree": 4, "disagree": 0}, "on_each_pair's_order": {"agree": 6, "disagree": 0}, "mean_difference": 0.158, "mean_absolute_difference_as_percent_of_the_mean_size": 1.5, "mean_absolute_difference_in_changes_between_members_as_percent_of_their_mean_size": 12.1}}}, {"quantity": "the threshold at 0 K of dissociative attachment, with the electron on what remains, in eV", "methods_and_checks": ["A threshold is the least energy that an electron has to bring for the parts at rest, with no barrier or resonance calculated, and a negative one means that the step gives out energy. Single points in PySCF, in a triple-zeta basis with diffuse functions (quadruple zeta for CCSD(T)), on ωB97X-D3(BJ) structures, with a shared spin–orbit shift and, unless the value is vertical, zero-point energy. A member may never have been made. Each ion has the lowest form that any start reached. Other isomers weren't searched for, and may lie lower. Thresholds of attachment aren't checked against measurements."], "members": [{"member": "e⁻ + ZnMe(dmae) → ZnMe⁻ + dmae", "ωB97M-V": 3.39, "PBE0-D3(BJ)": 3.18, "r²SCAN-D4": 3.12, "B2GP-PLYP-D3(BJ)": 3.56}, {"member": "e⁻ + InMe(dmae) → InMe⁻ + dmae", "ωB97M-V": 2.28, "PBE0-D3(BJ)": 2.0, "r²SCAN-D4": 1.95, "B2GP-PLYP-D3(BJ)": 2.4}], "agreement": {"margin": 0.05, "all methods": {"on_each_member's_sign": {"agree": 2, "disagree": 0}, "on_each_pair's_order": {"agree": 1, "disagree": 0}}, "PBE0-D3(BJ) against ωB97M-V": {"on_each_member's_sign": {"agree": 2, "disagree": 0}, "on_each_pair's_order": {"agree": 1, "disagree": 0}, "mean_difference": -0.245, "mean_absolute_difference_as_percent_of_the_mean_size": 8.6, "mean_absolute_difference_in_changes_between_members_as_percent_of_their_mean_size": 6.3}, "r²SCAN-D4 against ωB97M-V": {"on_each_member's_sign": {"agree": 2, "disagree": 0}, "on_each_pair's_order": {"agree": 1, "disagree": 0}, "mean_difference": -0.3, "mean_absolute_difference_as_percent_of_the_mean_size": 10.6, "mean_absolute_difference_in_changes_between_members_as_percent_of_their_mean_size": 5.4}, "B2GP-PLYP-D3(BJ) against ωB97M-V": {"on_each_member's_sign": {"agree": 2, "disagree": 0}, "on_each_pair's_order": {"agree": 1, "disagree": 0}, "mean_difference": 0.145, "mean_absolute_difference_as_percent_of_the_mean_size": 5.1, "mean_absolute_difference_in_changes_between_members_as_percent_of_their_mean_size": 4.5}}}]}